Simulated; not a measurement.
{"title": "Selective deposition: the packing of a layer of imidazole on amorphous HfO₂ with 6.7 OH per nm²", "series": [{"series": "Selective deposition: a layer of imidazole on each surface", "what_changes": "the surface"}, {"series": "Selective deposition: a layer of each inhibitor on amorphous HfO₂ with 6.7 OH per nm²", "what_changes": "the inhibitor"}], "layer": "a layer of C₃H₃N₂ from imidazole, held by N–Hf bonds, in place of some of the face's OH", "equation": "imidazole + OH* → C₃H₃N₂* + H₂O", "notation": "A star marks what is bound to the surface.", "method": {"slab": "The slab was cut from a glass that the learned potential PET-MAD-S 1.6 quenched from the melt, and that r²SCAN+rVV10 relaxed to zero stress. Its lower part is held, and carries three split water molecules. That potential placed the water, and annealed the slab, and r²SCAN+rVV10 then chose among several forms. For this record DFT relaxed all but the 49 held atoms of the slab's 105 (Hf₂₈H₁₄O₆₃), in a periodic cell of 11.05 by 10.82 Å at 92° (1.19 nm²) that is 30 Å high.", "dft": "Plane-wave PAW DFT, with a cutoff of 540 eV (around which the plane waves fade out), the Γ point alone, Gaussian smearing of 0.01 eV and a dipole correction. Each gas is one molecule in a box, at the same cutoff. Structures were converged on r²SCAN+rVV10's own forces, nearly always to 0.04 eV/Å, and to 0.1 unless a doubt says otherwise, by our optimiser, in which a learned potential only chooses the next point. Each energy is then a single point with a search for lower electronic states, magnetic ones included. The values in HSE06-D3(BJ), optB88-vdW, rev-vdW-DF2 and ωB97M-V are such single points on r²SCAN+rVV10's structures, and not those methods' own minima or saddles.", "form": "Its form is the product of a first reaction on the clean face: condensation of its N–H with the face's O–H group. Our rule on r²SCAN+rVV10's rates picked it as the likeliest to last, of the forms that were calculated.", "search": "Molecules were added one at a time, from 405 starts in all, which the potential PET-MAD (PET-MAD-S 1.6, learned from r²SCAN without spin), with D3(BJ) added, relaxed and ranked. In that search each took the lowest site that was left, and the earlier ones kept theirs, though DFT may have preferred other sites at each coverage. The best were also annealed from 450 K with a second learned potential. At each listed coverage DFT took a few steps from the best few of each search, and relaxed the lowest. A lower packing may exist."}, "known_errors": ["This method's transition states missed our check against measurements: r²SCAN+rVV10 put 18 of 19, mostly of small molecules on silicon and metals, lower against the gas than experiments do, and was off by 0.38 eV on average (76% of their mean size, or 3.7 decades in a rate at 250 °C), and rev-vdW-DF2 by 0.30 eV (59%). A second check judged r²SCAN+rVV10's mean errors by pass marks that we fixed beforehand. Its measurements are mostly of small molecules, and its desorptions mostly of weakly bound ones, near 200 K. The 55 free-energy barriers to desorption from metals were 22% off, mostly too high, which passes, but is no better than guessing one value for all (rev-vdW-DF2 was 30% off, mostly too low, and misses). Without Au and Ag r²SCAN+rVV10's error is 32%, which would miss. The 31 on bare oxides and graphite were 18% off, which passes (rev-vdW-DF2 was 29% off, and misses). The 20 prefactors of desorption were 1.5 decades off, mostly too high, which only just passes, but is no better than guessing one value for all. The 16 free-energy barriers to a first reaction on metals were 26% off, mostly too low, which misses (rev-vdW-DF2 was 26% off, mostly too low, and misses). The 14 free-energy barriers to a layer's decomposition on metals were 51% off, mostly too high, which misses, and is no better than guessing one value for all (rev-vdW-DF2 was 50% off, and misses). The worst was four times too high, in a perfect layer that left its fragments no free site, and 3 more layers gave no value. The 10 chances that a precursor reacts at a collision were 4.2 decades off, too high in 8, which misses, and is no better than guessing one value for all (rev-vdW-DF2 was 4.0 decades off, too high in 8, and misses). About half of those references are our estimates from the dose that saturates a face, whereas the calculation is for its best site. The 12 chances that H₂ or CH₄ reacts at a collision with a metal were 1.6 decades off, too high in 12, which passes (rev-vdW-DF2 was 1.0 decades off, too high in 10, and passes). The 43 full layers' densities were 27% off, which misses. On metals the outcome was right for 42 of 43 molecules that react on heating, and 18 of 27 that leave whole, which misses. Another 5 of its slowest cases hadn't ended. No rate was checked for a precursor of Mo, Ru or Hf, on a native oxide, or for any precursor on a layer.", "Of 30 random early layers that were searched again, twice as hard and from another seed, 28 (nine on conductors) were compared in r²SCAN+rVV10, as the other two had since been given another form. The full layer's count changed in 10 (36%), by one molecule in seven and by two in three, so its density is rough. At the same coverage the mean energy of adding moved by 0.05 eV on average (4% of its mean size), either way. The first molecule's moved by over 0.1 eV in five, and by 0.69 eV (32%) at most.", "This is one patch of 1.2 nm² of one glass, whose sites differ from each other and from other patches'.", "Every molecule takes one form, that of the first on the clean face, and counts only if it lies about as close to the face as that. Later reactions, such as further bonds to the face or cross-links, are left out, as are the barriers to adding each molecule. The cell holds a whole number of molecules, so the density comes in steps of 0.84 per nm². A real layer has disorder and gaps that so small a cell can't show.", "Energies are electronic ones, extrapolated to no smearing, with no zero-point, thermal or entropy terms and no spin–orbit coupling. They hold for this slab and coverage, and the slab's size wasn't varied for this case.", "These are calculated steps on ideal slabs, and no forecast of whether or where a film grows, even where the methods agree. A rule that we built on such steps called 22 of 50 published cases of selective deposition rightly (44%), where always saying “no selectivity” gets 25."], "coverages": {"about": "An energy of adding is the equation's, for each molecule that was added since the row before, and is negative where that is favourable. Heights are those of each molecule's top atom above the clean face's four highest heavy atoms. The hidden share and the widest opening (a circle's diameter) are of the molecules' van der Waals spheres, seen from straight above. The spacing is the mean distance to the nearest molecule's foot. Charges are Bader's, for each molecule's largest fragment. All but the energies are r²SCAN+rVV10's.", "in_order": [{"molecules": 0, "per_nm2": 0.0, "protons_on_the_face": {"O–H": 8}, "dipole_e_Å": 0.45, "levels_from_the_vacuum_eV": {"highest_filled": -5.68, "lowest_empty": -1.4}}, {"molecules": 1, "per_nm2": 0.8, "energy_of_adding_eV": {"r²SCAN+rVV10": 0.03, "rev-vdW-DF2": 0.12, "optB88-vdW": 0.05, "HSE06-D3(BJ)": -0.1, "ωB97M-V": -0.01}, "bonds_to_the_face": {"N–Hf": {"for_each_molecule": 1.0, "mean_Å": 2.19}}, "hydrogen_bonds": {"the face's O–H to its N": {"for_each_molecule": 1.0, "mean_Å": 1.82}}, "heights_Å": [2.3], "spacing_Å": 10.8, "hidden_share": 0.19, "widest_opening_Å": 9.8, "charge_e": -0.73, "protons_on_the_face": {"O–H": 7}, "dipole_e_Å": 0.19, "levels_from_the_vacuum_eV": {"highest_filled": -5.75, "lowest_empty": -1.81}}, {"molecules": 2, "per_nm2": 1.7, "bonds_to_the_face": {"N–Hf": {"for_each_molecule": 1.0, "mean_Å": 2.18}}, "hydrogen_bonds": {"the face's O–H to its N": {"for_each_molecule": 0.5, "mean_Å": 1.65}}, "heights_Å": [2.1, 3.9], "spacing_Å": 3.2, "hidden_share": 0.34, "widest_opening_Å": 7.2, "charge_e": -0.7, "protons_on_the_face": {"O–H": 6}, "dipole_e_Å": -0.55, "levels_from_the_vacuum_eV": {"highest_filled": -6.03, "lowest_empty": -2.92}}, {"molecules": 3, "per_nm2": 2.5, "bonds_to_the_face": {"N–Hf": {"for_each_molecule": 1.3, "mean_Å": 2.35}}, "hydrogen_bonds": {"the face's O–H to its N": {"for_each_molecule": 0.3, "mean_Å": 1.73}}, "formulas_after_protons_moved": {"C₃H₃N₂": 2, "C₃H₄N₂": 1}, "heights_Å": [1.8, 2.2, 3.5], "spacing_Å": 4.0, "hidden_share": 0.5, "widest_opening_Å": 4.9, "charge_e": -0.46, "protons_on_the_face": {"O–H": 4}, "dipole_e_Å": 0.71, "levels_from_the_vacuum_eV": {"highest_filled": -5.09, "lowest_empty": -1.08}}, {"molecules": 4, "per_nm2": 3.3, "is": "the full layer", "bonds_to_the_face": {"N–Hf": {"for_each_molecule": 1.5, "mean_Å": 2.37}, "C–Hf": {"for_each_molecule": 0.2, "mean_Å": 2.75}}, "hydrogen_bonds": {"the face's O–H to its N": {"for_each_molecule": 0.2, "mean_Å": 1.7}}, "formulas_after_protons_moved": {"C₃H₃N₂": 3, "C₃H₄N₂": 1}, "heights_Å": [1.8, 2.2, 2.4, 3.9], "spacing_Å": 3.2, "hidden_share": 0.64, "widest_opening_Å": 4.7, "charge_e": -0.52, "protons_on_the_face": {"O–H": 3}, "dipole_e_Å": 0.46, "levels_from_the_vacuum_eV": {"highest_filled": -5.41, "lowest_empty": -1.45}}, {"molecules": 5, "per_nm2": 4.2, "is": "one more than the full layer", "bonds_to_the_face": {"N–Hf": {"for_each_molecule": 1.4, "mean_Å": 2.35}, "C–Hf": {"for_each_molecule": 0.4, "mean_Å": 2.74}}, "hydrogen_bonds": {"the face's O–H to its N": {"for_each_molecule": 0.2, "mean_Å": 1.5}}, "formulas_after_protons_moved": {"C₃H₃N₂": 4, "C₃H₄N₂": 1}, "heights_Å": [1.5, 1.7, 2.2, 2.6, 3.8], "spacing_Å": 3.6, "hidden_share": 0.84, "widest_opening_Å": 2.0, "charge_e": -0.54, "protons_on_the_face": {"O–H": 2}, "dipole_e_Å": 0.16, "levels_from_the_vacuum_eV": {"highest_filled": -5.49, "lowest_empty": -2.0}}]}, "full_layer": {"criterion": "By our own criterion the layer is full once further molecules would each gain over 0.5 eV less than the first, on average. That is the least limit that we use.", "molecules": 4, "per_nm2": 3.3, "count_by_each_method_among_the_listed_coverages": {"r²SCAN+rVV10": 4, "rev-vdW-DF2": 4, "optB88-vdW": 4, "HSE06-D3(BJ)": 3, "ωB97M-V": 4}}, "values": [{"quantity": "the energy of adding the first molecule", "eV": {"r²SCAN+rVV10": 0.03, "rev-vdW-DF2": 0.12, "optB88-vdW": 0.05, "HSE06-D3(BJ)": -0.1, "ωB97M-V": -0.01}, "agreement": "The slab's 5 methods with dispersion disagree on the sign, and span 0.22 eV."}, {"quantity": "the mean energy of adding a molecule, up to the full layer", "eV": {"r²SCAN+rVV10": 0.24, "rev-vdW-DF2": 0.29, "optB88-vdW": 0.21, "HSE06-D3(BJ)": 0.15, "ωB97M-V": 0.18}, "agreement": "The slab's 5 methods with dispersion agree on the sign, and span 0.14 eV, or 58% of r²SCAN+rVV10's value."}], "structure": {"about": "The full layer as r²SCAN+rVV10 relaxed it, in Å, without the hydrogens on carbon. The vacuum lies along +z.", "cell_in_the_plane": [[11.05, 0.0], [-0.3, 10.82]], "molecules": ["C 8.03 8.97 18.76; C 8.55 7.88 18.11; N 7.51 7.26 17.44; C 6.43 8.02 17.73; N 6.68 9.06 18.52", "C 5.86 6.38 20.75; C 5.76 5.42 19.79; N 4.67 5.70 18.99; C 4.12 6.81 19.48; N 4.81 7.23 20.54", "C 6.06 1.83 19.25; C 4.93 2.26 18.60; N 5.35 3.14 17.59; C 6.72 3.15 17.72; N 7.18 2.40 18.70", "C 1.94 10.56 18.98; C 1.79 11.19 17.78; N 2.82 10.76 16.94; C 3.52 9.87 17.74; N 3.04 9.73 18.95"], "atoms_of_the_face_that_they_are_bonded_to": "Hf 4.09 5.01 16.82; Hf 2.21 10.06 14.75; Hf 7.56 6.62 15.33; Hf 4.89 1.43 15.98; H 4.64 8.13 20.98"}, "notes_on_the_results": {"doubts": ["At 200 °C, with the inhibitor at 100 Pa and what it gives off at 0.1 Pa, this layer's free energy is about 0.3 eV a cell above that of a layer of 1 molecule, by r²SCAN+rVV10 and a lone molecule's thermal terms. So it would fill only with more of the inhibitor, or less of that gas."]}, "run_times": ["search for a layer's packing with the learned potential PET-MAD and D3(BJ), 7 runs (113 to 161 atoms): 4 to 507 s each on 32 vCPUs (AMD EPYC, Intel Xeon).", "r²SCAN+rVV10 relaxation, with the learned potential PET-MAD choosing the steps, 3 runs (105 to 123 atoms): 19 to 111 s each on 16 vCPUs (AMD EPYC).", "r²SCAN+rVV10 single point, with a search for lower electronic states, 8 runs (105 to 135 atoms): 115 to 588 s each on 16 vCPUs (AMD EPYC, Intel Xeon).", "anneals by molecular dynamics, and relaxations with a learned potential, and not DFT, 5 runs (111 to 135 atoms): 133 to 162 s each on one shared H100.", "r²SCAN+rVV10 start of a relaxation, with the learned potential PET-MAD choosing the steps, 25 runs (111 to 135 atoms): 51 to 468 s each on 16 vCPUs (AMD EPYC, Intel Xeon).", "r²SCAN+rVV10 relaxation of a molecule in the DFT code, with the learned potential PET-MAD choosing the steps, 2 runs (3 to 9 atoms): 26 to 32 s each on 8 vCPUs (AMD EPYC).", "r²SCAN+rVV10 single point of a molecule in the DFT code, with a search for lower electronic states, 2 runs (3 to 9 atoms): 23 to 29 s each on 8 vCPUs (AMD EPYC).", "search for a layer's weakest molecule with the learned potential PET-MAD and D3(BJ) (137 atoms): 111 s on 16 vCPUs (AMD EPYC).", "rev-vdW-DF2 single point, with a search for lower electronic states, 6 runs (105 to 135 atoms): 43 to 140 s each on 16 vCPUs (AMD EPYC, Intel Xeon).", "optB88-vdW single point, with a search for lower electronic states, 6 runs (105 to 135 atoms): 46 to 175 s each on 16 vCPUs (AMD EPYC, Intel Xeon).", "HSE06-D3(BJ) single point, with a search for lower electronic states (105 atoms): 22 s on one H200.", "ωB97M-V single point, with a search for lower electronic states (105 atoms): 39 s on one H200.", "HSE06-D3(BJ) single point, with a search for lower electronic states, 5 runs (111 to 135 atoms): 442 to 1,213 s each on 16 vCPUs (AMD EPYC, Intel Xeon).", "ωB97M-V single point, with a search for lower electronic states, 5 runs (111 to 135 atoms): 1,502 to 4,098 s each on 16 vCPUs (AMD EPYC, Intel Xeon).", "rev-vdW-DF2 single point of a molecule in the DFT code, with a search for lower electronic states, 2 runs (3 to 9 atoms): 16 to 28 s each on 8 vCPUs (AMD EPYC).", "optB88-vdW single point of a molecule in the DFT code, with a search for lower electronic states, 2 runs (3 to 9 atoms): 17 to 29 s each on 8 vCPUs (AMD EPYC).", "HSE06-D3(BJ) single point of a molecule in the DFT code, with a search for lower electronic states, 2 runs (3 to 9 atoms): 18 to 27 s each on 8 vCPUs (AMD EPYC).", "ωB97M-V single point of a molecule in the DFT code, with a search for lower electronic states, 2 runs (3 to 9 atoms): 51 to 71 s each on 8 vCPUs (AMD EPYC)."]}